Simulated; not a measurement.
{"formula": "WB", "space_group": "I4_1/amd", "property": "the elastic constants, and the bulk, shear and Young's moduli", "method": {"name": "small strains, starting from the crystal as relaxed in vdW-DF3-opt2", "program": "VASP 6.6.1", "run_in": "vdW-DF3-opt2", "as_run": ["VASP strained the relaxed crystal, in vdW-DF3-opt2."], "in_general": "The cell is strained slightly along each independent direction, its atoms are relaxed, and the elastic constants are read from the stresses, in the ground state's own method and magnetic order. The moduli are Hill's means for a dense polycrystal at 0 K. They say how a perfect crystal gives at first, and nothing of when it yields or breaks. Our DFT code, VASP or ABINIT gives the forces and stresses, and our own scripts fit the constants to them. Outside our DFT code they also relax the atoms, and they correct VASP's stress for its cutoff."}, "notes": ["VASP strained the relaxed crystal, in vdW-DF3-opt2."], "structure": {"origin_choice": 2, "cell": {"a": 3.133, "c": 16.922}, "sites": [["W", "8e", 0, 0.25, 0.0721], ["B", "8e", 0, 0.25, 0.2187]], "relaxed_in": "vdW-DF3-opt2", "starting_structure": "a measured one from the Crystallography Open Database"}, "values": {"bulk_modulus_in_GPa": 352, "shear_modulus_in_GPa": 204, "Young's_modulus_in_GPa": 514}, "notes_on_the_results": {"notes": ["Elastic constants in GPa (atoms relaxed under strains of about 2%, x along a and y in the plane of a and b): C₁₁ = 567, C₁₂ = 244, C₁₃ = 239, C₃₃ = 587, C₄₄ = 225, C₆₆ = 255.", "A polycrystal, by Hill's mean: bulk modulus 352 GPa, shear modulus 204 GPa, Young's modulus 514 GPa, Poisson's ratio 0.26."]}, "run_times": {"this_calculation": ["The learned potential PET-OMat, finite-difference Hessian to precondition DFT's relaxation, 4 runs (8 atoms): 11 to 12 s each on 4 vCPUs (AMD EPYC), summing to 46 s.", "VASP, vdW-DF3-opt2 relaxation in a fixed cell for the elastic constants, 4 runs (8 atoms, 22×22×22 k-mesh, 3 steps): 30 to 86 min each on 16 vCPUs, summing to 3.8 h.", "Together these used 61 vCPU-hours."]}}